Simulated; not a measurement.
{"material": "amorphous Zr₀.₈Si₀.₂O₂ on monolayer WS₂", "family": "amorphous insulators on monolayer channels", "design": {"channel": "WS2", "host": "Zr", "guest": "Si", "share": 0.2, "nitrogen": 0}, "what": "one periodic stack of amorphous Zr₀.₈Si₀.₂O₂ and monolayer WS₂, with two interfaces", "formula": "W12Zr32H8O84S24Si8", "method": "A stack is periodic, with one perfect trigonal prismatic sheet of 12 formula units between the two faces of a film of the insulator. The film was melted and quenched alone by the learned potential PET-MAD, with every mass set to 25 u, and four hydrogens on each face, which extra anions balance (two H₂O in an oxide). Restraints kept it within 21 Å, the anions apart, and each hydrogen on an anion near its face. That potential, with D3's dispersion, laid the sheet on the film and set the stack's height. Then r²SCAN+rVV10 relaxed its atoms for up to about eight steps at Γ, and r²SCAN at one other k-point lined up the sheet and the film's middle by the potentials at their atoms. The insulator's edges are medians over 6 cells of the glass alone, which PET-MAD quenched and r²SCAN relaxed. They are from PBE0 with 1/ε∞ of exact exchange, in one snapshot of PET-MAD's zero-point and 300 K vibrations. The sheet is cut from the 2H crystal, as r²SCAN+rVV10 relaxes that. Its edges are the free sheet's in HSE06, each moved as spin–orbit coupling moves r²SCAN's. The code is our DFT code, but for the crystal, the spin–orbit shifts and the glass's ε∞, which are VASP's.", "check_against_measurements": {"summary": "This method failed its check, against 20 barriers for holes by photoemission on MoS₂ and WS₂ of one or more layers. A change of insulator was 1.31 eV off (root mean square), where 0.5 was allowed and predicting no change gives 1.28. The values were 1.0 eV off, and the worst, one each of TiO₂ and ZnO, 2.5 eV. Three changes of channel on silica were 0.95 eV off, against 0.57. Six conduction edges by internal photoemission were from 0.4 eV too low to 1.4 eV too high. These figures are from before hydrogen was tethered to the anions in the melt. The channel's gap, which the barrier for electrons subtracts, is unchecked, as are the density, the permittivity and the bonds.", "properties": {}}, "caveats": ["The barriers rest on the dipoles of the film's faces, which the potential and the assumed amount of hydrogen set, and the standard errors leave that out. The potential feels no long-range field, and nothing keeps a film unpolarised. So a stack's barriers are for the film's middle, between faces whose own can differ by 2 eV. An insulator that is grown on a sheet may meet it quite differently, and its screening of the sheet's gap isn't included.", "A stack has a gap if r²SCAN gives it over 0.3 eV at its one k-point. The others are averaged in, and the mean is unsound if they are the majority.", "By our own rule, a cell is partly crystallised if its cations' strongest Bragg peak is over half a perfect crystal's. Glassy ones have 0.15 to 0.4 of it, and some lie between.", "The hybrid's gaps of these glasses can miss those of real films by about 2 eV either way. Silica's is 9.9 eV against a measured 8.9 (Afanas'ev and Stesmans, 2000).", "The quick quench leaves defects in some films, such as molecules of water, or silicon with under four anions."], "against_photoemission": "This very pair wasn't compared. In the check's ZrO₂ on monolayer WS₂, the barrier for holes is 0.57 eV below one group's measured value. This design may miss by another amount.", "this_stack": {"electron_barrier_ev": 1.451, "hole_barrier_ev": 2.561, "r2scan_gap_at_one_k_point_ev": 2.428}, "mean_of_all_stacks": {"electron_barrier_ev": 1.439, "hole_barrier_ev": 2.573, "percent_with_a_gap": 100.0}, "partly_crystallised": false, "strongest_bragg_peak_of_the_cations": 0.204, "closest_pair_across_without_hydrogen": {"atoms": "S–O", "angstrom": 3.05}, "hydrogens_on_no_anion": 0, "quench_ps": 13.8, "structure_from_learned_potential": {"lattice_angstrom": [[10.97, 0.0, 0.0], [-5.485, 9.5, 0.0], [0.0, 0.0, 24.757]], "sites_fractional": [["W", 0.1569, 0.6817, 0.06], ["S", 0.8226, 0.3475, 0.9969], ["S", 0.8239, 0.3498, 0.123], ["W", 0.3236, 0.0144, 0.0602], ["S", 0.9902, 0.6814, 0.9965], ["S", 0.9906, 0.6819, 0.123], ["W", 0.1561, 0.1818, 0.0599], ["S", 0.8217, 0.8478, 0.9974], ["S", 0.8243, 0.8499, 0.1235], ["W", 0.3234, 0.5148, 0.0606], ["S", 0.9892, 0.1809, 0.997], ["S", 0.9897, 0.1834, 0.1228], ["W", 0.4905, 0.8477, 0.0607], ["S", 0.1578, 0.5154, 0.997], ["S", 0.1563, 0.5159, 0.1231], ["W", 0.4901, 0.3478, 0.0605], ["S", 0.156, 0.0142, 0.997], ["S", 0.1547, 0.0134, 0.1215], ["W", 0.6565, 0.6809, 0.0609], ["S", 0.3233, 0.3483, 0.9972], ["S", 0.3231, 0.3476, 0.1231], ["W", 0.8225, 0.015, 0.0603], ["S", 0.4903, 0.681, 0.9979], ["S", 0.4897, 0.6808, 0.1241], ["W", 0.6562, 0.1816, 0.0607], ["S", 0.3243, 0.8484, 0.9973], ["S", 0.3245, 0.8483, 0.123], ["W", 0.8227, 0.515, 0.0599], ["S", 0.4894, 0.1808, 0.9972], ["S", 0.4889, 0.1808, 0.1237], ["W", 0.9883, 0.8466, 0.0596], ["S", 0.6558, 0.5148, 0.9971], ["S", 0.6573, 0.515, 0.1237], ["W", 0.9898, 0.3491, 0.0598], ["S", 0.6551, 0.0146, 0.998], ["S", 0.6572, 0.015, 0.1237], ["O", 0.3959, 0.5181, 0.5515], ["O", 0.9295, 0.66, 0.3395], ["O", 0.7012, 0.3921, 0.5468], ["O", 0.0904, 0.078, 0.6516], ["Zr", 0.6283, 0.9929, 0.499], ["O", 0.5848, 0.9023, 0.5763], ["O", 0.879, 0.7298, 0.6853], ["O", 0.6461, 0.1776, 0.6077], ["Zr", 0.1487, 0.3795, 0.5752], ["Zr", 0.0524, 0.3449, 0.8055], ["Zr", 0.6975, 0.1829, 0.7697], ["O", 0.1142, 0.982, 0.3144], ["Si", 0.56, 0.4096, 0.7528], ["Zr", 0.7212, 0.6064, 0.2826], ["O", 0.4678, 0.3464, 0.8074], ["O", 0.8936, 0.0138, 0.2555], ["O", 0.895, 0.489, 0.6275], ["O", 0.5941, 0.9961, 0.253], ["O", 0.8534, 0.7158, 0.4377], ["O", 0.2537, 0.1085, 0.7469], ["O", 0.738, 0.0869, 0.337], ["O", 0.7587, 0.9323, 0.4582], ["O", 0.0469, 0.16, 0.8105], ["O", 0.4439, 0.3946, 0.7051], ["O", 0.56, 0.7867, 0.3648], ["Zr", 0.6854, 0.2097, 0.285], ["Zr", 0.4764, 0.4978, 0.6289], ["O", 0.9982, 0.4799, 0.7634], ["O", 0.3318, 0.397, 0.3447], ["O", 0.4402, 0.2422, 0.588], ["O", 0.5045, 0.6918, 0.6501], ["Zr", 0.9348, 0.8735, 0.6272], ["Zr", 0.35, 0.6906, 0.8253], ["O", 0.509, 0.4615, 0.253], ["O", 0.9487, 0.686, 0.782], ["O", 0.3204, 0.4377, 0.4486], ["Si", 0.5756, 0.2321, 0.5646], ["O", 0.1453, 0.152, 0.2223], ["Si", 0.7918, 0.5195, 0.5898], ["O", 0.4057, 0.1986, 0.4118], ["Zr", 0.7068, 0.9113, 0.2927], ["Zr", 0.135, 0.7123, 0.6154], ["O", 0.8574, 0.2666, 0.2422], ["O", 0.8464, 0.2531, 0.8257], ["Si", 0.4904, 0.8301, 0.6293], ["Zr", 0.8463, 0.521, 0.3956], ["Zr", 0.6465, 0.8358, 0.7255], ["O", 0.7349, 0.4265, 0.256], ["Zr", 0.4581, 0.3938, 0.3984], ["O", 0.7384, 0.1706, 0.4588], ["O", 0.0963, 0.6678, 0.6965], ["O", 0.2084, 0.7386, 0.7964], ["O", 0.817, 0.2242, 0.6995], ["O", 0.8196, 0.837, 0.7683], ["Zr", 0.9622, 0.0823, 0.4911], ["O", 0.8241, 0.0938, 0.5457], ["O", 0.2492, 0.052, 0.8766], ["O", 0.1655, 0.8531, 0.4271], ["Zr", 0.8501, 0.2271, 0.3938], ["O", 0.2137, 0.4922, 0.8446], ["O", 0.5755, 0.9446, 0.678], ["O", 0.9501, 0.8993, 0.8746], ["Zr", 0.3723, 0.5553, 0.2732], ["O", 0.4618, 0.7984, 0.8862], ["O", 0.7512, 0.9985, 0.89], ["O", 0.4698, 0.1411, 0.2704], ["O", 0.7972, 0.9295, 0.656], ["O", 0.1402, 0.8991, 0.6151], ["O", 0.9592, 0.9271, 0.5466], ["Zr", 0.3734, 0.8981, 0.2567], ["O", 0.0351, 0.2721, 0.334], ["Zr", 0.685, 0.7491, 0.4188], ["O", 0.9615, 0.586, 0.4687], ["O", 0.0216, 0.2358, 0.4359], ["O", 0.2052, 0.8954, 0.2234], ["O", 0.2761, 0.5914, 0.3398], ["O", 0.4608, 0.932, 0.4441], ["O", 0.2193, 0.6171, 0.4394], ["O", 0.6673, 0.5368, 0.6193], ["Zr", 0.0114, 0.8635, 0.3745], ["O", 0.607, 0.7067, 0.2689], ["Zr", 0.9925, 0.416, 0.6792], ["O", 0.645, 0.3283, 0.7413], ["O", 0.0801, 0.4486, 0.5162], ["O", 0.7299, 0.3183, 0.3596], ["Zr", 0.0214, 0.8078, 0.4972], ["O", 0.5722, 0.5412, 0.464], ["Zr", 0.2118, 0.2336, 0.7049], ["O", 0.123, 0.3485, 0.727], ["Zr", 0.0215, 0.2389, 0.256], ["O", 0.2237, 0.0021, 0.5176], ["O", 0.4774, 0.7068, 0.7673], ["O", 0.2036, 0.4141, 0.2367], ["Si", 0.0692, 0.6527, 0.7608], ["O", 0.0287, 0.9767, 0.4434], ["O", 0.3466, 0.8824, 0.3354], ["O", 0.5072, 0.0783, 0.8041], ["Si", 0.1056, 0.5892, 0.4865], ["O", 0.1438, 0.2067, 0.5373], ["O", 0.7163, 0.9976, 0.7745], ["Zr", 0.364, 0.1334, 0.8129], ["O", 0.1635, 0.5293, 0.6268], ["Zr", 0.3765, 0.7692, 0.3889], ["O", 0.2745, 0.3274, 0.6284], ["O", 0.5147, 0.117, 0.5157], ["O", 0.6715, 0.579, 0.7534], ["O", 0.6511, 0.5301, 0.3648], ["O", 0.1578, 0.7205, 0.5296], ["O", 0.814, 0.8375, 0.35], ["Zr", 0.3489, 0.0286, 0.4552], ["O", 0.4979, 0.7199, 0.4703], ["Zr", 0.0524, 0.9344, 0.2395], ["O", 0.9837, 0.4414, 0.3921], ["Zr", 0.769, 0.0975, 0.6255], ["O", 0.8775, 0.7437, 0.2387], ["O", 0.9796, 0.2664, 0.6221], ["Si", 0.8344, 0.7036, 0.7477], ["O", 0.9046, 0.68, 0.5692], ["Zr", 0.1685, 0.4207, 0.3894], ["Si", 0.4414, 0.5587, 0.4886], ["Zr", 0.2261, 0.1118, 0.5835], ["O", 0.3381, 0.8081, 0.6225], ["Zr", 0.8693, 0.9917, 0.8295], ["O", 0.3644, 0.7184, 0.2411], ["H", 0.4093, 0.1557, 0.2945], ["H", 0.4851, 0.3658, 0.2459], ["H", 0.8186, 0.4551, 0.2346], ["H", 0.2349, 0.2185, 0.207], ["H", 0.1471, 0.9998, 0.8807], ["H", 0.738, 0.079, 0.8894], ["H", 0.9153, 0.8194, 0.8982], ["H", 0.5606, 0.8688, 0.8918]]}, "structure_after_r2scan": {"lattice_angstrom": [[10.97, 0.0, 0.0], [-5.485, 9.5, 0.0], [0.0, 0.0, 24.757]], "sites_fractional": [["W", 0.1248, 0.6566, 0.0547], ["S", 0.7903, 0.3221, 0.9913], ["S", 0.7913, 0.3238, 0.1183], ["W", 0.2911, 0.9888, 0.0551], ["S", 0.958, 0.6562, 0.991], ["S", 0.9578, 0.6557, 0.1182], ["W", 0.1241, 0.1564, 0.0547], ["S", 0.7903, 0.8227, 0.9912], ["S", 0.7905, 0.8228, 0.1182], ["W", 0.2912, 0.4898, 0.0547], ["S", 0.9577, 0.1566, 0.9913], ["S", 0.9579, 0.1575, 0.1182], ["W", 0.4578, 0.822, 0.0548], ["S", 0.1248, 0.4902, 0.9912], ["S", 0.1246, 0.4902, 0.1181], ["W", 0.4582, 0.3226, 0.0545], ["S", 0.1244, 0.989, 0.9918], ["S", 0.1218, 0.9879, 0.1175], ["W", 0.6243, 0.6557, 0.0549], ["S", 0.2911, 0.3227, 0.9911], ["S", 0.2926, 0.3239, 0.1173], ["W", 0.7912, 0.9898, 0.0548], ["S", 0.4581, 0.6556, 0.9916], ["S", 0.4578, 0.6553, 0.1185], ["W", 0.6241, 0.1563, 0.0554], ["S", 0.2917, 0.8233, 0.9914], ["S", 0.2924, 0.8224, 0.1181], ["W", 0.7913, 0.4896, 0.0546], ["S", 0.4575, 0.1551, 0.9915], ["S", 0.4572, 0.1561, 0.1187], ["W", 0.9564, 0.8216, 0.0546], ["S", 0.6246, 0.4896, 0.9912], ["S", 0.6249, 0.4892, 0.1182], ["W", 0.9577, 0.3236, 0.0547], ["S", 0.6241, 0.9902, 0.9924], ["S", 0.6246, 0.989, 0.1185], ["O", 0.4002, 0.5202, 0.5541], ["O", 0.944, 0.6732, 0.3415], ["O", 0.7076, 0.3974, 0.5486], ["O", 0.0889, 0.078, 0.6558], ["Zr", 0.6245, 0.9654, 0.5011], ["O", 0.5654, 0.8893, 0.5775], ["O", 0.8955, 0.7388, 0.687], ["O", 0.6469, 0.1823, 0.6112], ["Zr", 0.155, 0.3855, 0.5767], ["Zr", 0.0861, 0.3572, 0.8018], ["Zr", 0.7311, 0.2077, 0.7748], ["O", 0.1241, 0.9961, 0.3157], ["Si", 0.5701, 0.4212, 0.7541], ["Zr", 0.7346, 0.6247, 0.2855], ["O", 0.4792, 0.3589, 0.8092], ["O", 0.9014, 0.0258, 0.2588], ["O", 0.9058, 0.5038, 0.6273], ["O", 0.6045, 0.0111, 0.2541], ["O", 0.8677, 0.7254, 0.4381], ["O", 0.2885, 0.1171, 0.743], ["O", 0.7455, 0.0984, 0.3385], ["O", 0.7642, 0.9047, 0.4702], ["O", 0.0807, 0.1715, 0.7862], ["O", 0.45, 0.3973, 0.7072], ["O", 0.572, 0.8, 0.3683], ["Zr", 0.6936, 0.2227, 0.2877], ["Zr", 0.4763, 0.4961, 0.6327], ["O", 0.9802, 0.4609, 0.7706], ["O", 0.3395, 0.4059, 0.3469], ["O", 0.4418, 0.2434, 0.5853], ["O", 0.5025, 0.6912, 0.6541], ["Zr", 0.9346, 0.8775, 0.6271], ["Zr", 0.359, 0.6934, 0.8289], ["O", 0.5209, 0.4744, 0.257], ["O", 0.9439, 0.6802, 0.785], ["O", 0.3305, 0.4463, 0.4505], ["Si", 0.5815, 0.2357, 0.5652], ["O", 0.1456, 0.1603, 0.2194], ["Si", 0.7949, 0.527, 0.5911], ["O", 0.4159, 0.2069, 0.4134], ["Zr", 0.7135, 0.923, 0.2945], ["Zr", 0.1331, 0.7161, 0.6201], ["O", 0.8652, 0.2799, 0.2442], ["O", 0.8869, 0.2258, 0.8293], ["Si", 0.4843, 0.8272, 0.6336], ["Zr", 0.8609, 0.5351, 0.3979], ["Zr", 0.6507, 0.8378, 0.726], ["O", 0.7477, 0.4418, 0.262], ["Zr", 0.4656, 0.4007, 0.4001], ["O", 0.7706, 0.1373, 0.4592], ["O", 0.0925, 0.65, 0.7026], ["O", 0.1974, 0.7162, 0.8029], ["O", 0.8243, 0.232, 0.7012], ["O", 0.8303, 0.8486, 0.7688], ["Zr", 0.9567, 0.0906, 0.4908], ["O", 0.8168, 0.0814, 0.5519], ["O", 0.2686, 0.0596, 0.8717], ["O", 0.1755, 0.8651, 0.4292], ["Zr", 0.8642, 0.2385, 0.394], ["O", 0.2414, 0.4899, 0.8463], ["O", 0.5798, 0.9465, 0.6791], ["O", 0.9863, 0.9466, 0.8682], ["Zr", 0.3811, 0.5646, 0.275], ["O", 0.4703, 0.8107, 0.8877], ["O", 0.7474, 0.9752, 0.8839], ["O", 0.4787, 0.1556, 0.2743], ["O", 0.7968, 0.9293, 0.6569], ["O", 0.1406, 0.9029, 0.6159], ["O", 0.978, 0.9458, 0.5487], ["Zr", 0.3843, 0.9115, 0.2577], ["O", 0.0406, 0.2858, 0.3352], ["Zr", 0.6923, 0.7456, 0.419], ["O", 0.9711, 0.5959, 0.4719], ["O", 0.0394, 0.2459, 0.4349], ["O", 0.2197, 0.9147, 0.2238], ["O", 0.2857, 0.6015, 0.3417], ["O", 0.4688, 0.9369, 0.4459], ["O", 0.2302, 0.6304, 0.4421], ["O", 0.6692, 0.5387, 0.6226], ["Zr", 0.0237, 0.8777, 0.3764], ["O", 0.6159, 0.7196, 0.2706], ["Zr", 0.0015, 0.4213, 0.6798], ["O", 0.6613, 0.3436, 0.7467], ["O", 0.0885, 0.4535, 0.516], ["O", 0.7392, 0.327, 0.365], ["Zr", 0.0312, 0.8206, 0.4991], ["O", 0.5801, 0.5471, 0.4669], ["Zr", 0.2085, 0.2248, 0.7107], ["O", 0.1497, 0.3832, 0.7229], ["Zr", 0.0278, 0.2504, 0.2572], ["O", 0.236, 0.0116, 0.5195], ["O", 0.4845, 0.7156, 0.77], ["O", 0.2138, 0.4226, 0.2385], ["Si", 0.0591, 0.6363, 0.7666], ["O", 0.0346, 0.9876, 0.4454], ["O", 0.3556, 0.8947, 0.3364], ["O", 0.5454, 0.1003, 0.8094], ["Si", 0.1152, 0.5986, 0.4895], ["O", 0.1418, 0.212, 0.5379], ["O", 0.7275, 0.0112, 0.7698], ["Zr", 0.3922, 0.1462, 0.8112], ["O", 0.1667, 0.5372, 0.6252], ["Zr", 0.384, 0.7789, 0.3891], ["O", 0.2743, 0.3251, 0.6307], ["O", 0.536, 0.1259, 0.5147], ["O", 0.676, 0.593, 0.7511], ["O", 0.6604, 0.5435, 0.3683], ["O", 0.1633, 0.7259, 0.5345], ["O", 0.8214, 0.8401, 0.3502], ["Zr", 0.3624, 0.0391, 0.4577], ["O", 0.5032, 0.7259, 0.4743], ["Zr", 0.0641, 0.9478, 0.2404], ["O", 0.9958, 0.4539, 0.3958], ["Zr", 0.769, 0.1013, 0.6286], ["O", 0.8884, 0.7572, 0.2397], ["O", 0.9817, 0.2722, 0.6226], ["Si", 0.8426, 0.7132, 0.7484], ["O", 0.8989, 0.6889, 0.5692], ["Zr", 0.1789, 0.4318, 0.3924], ["Si", 0.4493, 0.5646, 0.4918], ["Zr", 0.2239, 0.117, 0.5844], ["O", 0.3336, 0.812, 0.634], ["Zr", 0.886, 0.0213, 0.8226], ["O", 0.375, 0.731, 0.2445], ["H", 0.4135, 0.1625, 0.2986], ["H", 0.496, 0.3775, 0.2515], ["H", 0.8349, 0.4712, 0.2427], ["H", 0.2368, 0.2298, 0.206], ["H", 0.1654, 0.0144, 0.874], ["H", 0.7354, 0.0547, 0.892], ["H", 0.9401, 0.8681, 0.8926], ["H", 0.5744, 0.8696, 0.8871]]}, "definitions": "The barrier for holes is the channel's valence edge less the insulator's, and that for electrons is the insulator's conduction edge less the channel's. By our own rule, the glass's valence edge passes over one filled level for every 20 anions, which in oxides usually puts it 0.2 to 0.7 eV under the highest, and with nitrogen can put it further. Its conduction edge passes over up to as many empty levels that are spread over fewer than ten atoms.", "run_times": ["r²SCAN and HSE06 on the channel in our DFT code, 2 runs (3 to 12 atoms): 22 to 28 s each on 16 vCPUs (AMD EPYC, Intel Xeon).", "melt, quench and vibrations of the glass with PET-MAD, 6 runs (105 atoms): 1,976 to 2,163 s each on 4 vCPUs (AMD EPYC).", "r²SCAN relaxation of the glass in our DFT code, 6 runs (105 atoms): 172 to 545 s each on 16 vCPUs (AMD EPYC, Intel Xeon).", "levels of the glass in our DFT code, once with HSE06 and twice with dielectric-dependent PBE0, 6 runs (105 atoms): 219 to 463 s each on 16 vCPUs (AMD EPYC, Intel Xeon).", "melt and quench of the film with PET-MAD, 16 runs (132 atoms): 818 to 2,270 s each on 4 vCPUs (AMD EPYC, Intel Xeon).", "relaxation of the sheet on the film with PET-MAD and D3, 16 runs (168 atoms): 542 to 811 s each on 4 vCPUs (AMD EPYC).", "r²SCAN+rVV10 relaxation of the stack in our DFT code, 16 runs (168 atoms): 67 to 172 s each on 16 vCPUs (AMD EPYC, Intel Xeon)."]}